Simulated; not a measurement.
{"material": "Fm-3m ThP(100) on Pnma NiGe(011)", "family": "joints between two conductors", "design": {"substrate": "NiGe", "film": "ThP", "fit": 1}, "method": "One abrupt interface between two stoichiometric slabs in vacuum, at 0 K, with the film strained to the substrate. Indices are on the axes of each space group's standard setting. Each crystal was relaxed beforehand in r²SCAN+rVV10 in VASP. The learned potential PET-MAD ranked its faces and endings, and with D3 chose the arrangement, and but for magnetic metals and some other magnets set the film's thinning and inner displacements and each slab's far face, which DFT holds as they are. r²SCAN+rVV10 in our DFT code (PAW, 480 eV, dipole correction) relaxed up to 6 Å on each side of the interface, and the same atoms of each slab alone, for up to three pairs of endings. The values are those of the pair with the highest work of separation less the cost of its two cuts, which is the potential's less what the bare slabs gain in DFT.", "check_against_measurements": {"summary": "The works were compared with published values for 30 pairs. The 6 pairs of solid elements, whose values rest on estimated surface energies, were 0.27 J/m² off (root mean square), but the 24 of a metal on a carbide, nitride or boride, mostly measured as liquid drops and then raised by 28% (the median by which the solid metals' calculated surface energies exceed their liquids' measured surface tensions), were 1.3 J/m² too high on average, and their differences hardly beat predicting none (1.15 against 1.26 J/m²). The work functions of 41 faces, nearly all of elements, were 0.31 eV off, and 0.11 eV too low on average. Works between other compounds, and the distance, are unchecked. About a fifth of the library was added after this comparison: most of its magnets, ordered alloys and semimetals, every crystal of over 24 atoms, and those with Pr, Nd or a noble gas.", "properties": {"work of separation": {"bar": "missed, with an error in a change of 1.18 J/m², against a bar of 0.45 and 1.44 for predicting no change", "least_change_taken_as_resolved": "1.45 J/m²"}, "contact potential": {"bar": "missed, with an error in a change of 0.41 eV, against a bar of 0.30 and 0.82 for predicting no change", "least_change_taken_as_resolved": "0.45 eV"}}}, "warnings": ["Nothing tests how far the two crystals would react in time, or whether this interface could be grown. Other faces, endings or oxygen contents can give very different values."], "substrate": {"formula": "NiGe", "space_group": "Pnma", "lattice_lengths_A": [5.315, 3.426, 5.777], "face": "(011)", "cells_in_the_ending": 1, "outer_planes_before_relaxing": "Ge₂, Ni₂ at 0.8 Å, Ni₂ at 1.2 Å, Ge₂ at 2.0 Å", "on_the_relaxed_bare_face": "each element's outermost atom lies at a depth of 0.0 Å for Ge and 0.9 Å for Ni", "bare_work_function_eV": 4.8}, "film": {"formula": "ThP", "space_group": "Fm-3m", "lattice_lengths_A": [5.854, 5.854, 5.854], "face": "(100)", "cells_in_the_ending": 1, "outer_planes_before_relaxing": "ThP, ThP at 2.9 Å", "on_the_relaxed_bare_face": "each element's outermost atom lies at a depth of 0.0 Å for P and 0.2 Å for Th", "note": "The lattice lengths are the unstrained crystal's, and the bare levels the strained film's.", "bare_work_function_eV": 2.87}, "fit": "8 cells of ThP(100) on 4 of NiGe(011), with [01-1] along [11-1], in 142.8 Å² and 192 atoms; the film is strained by +3.8% and +0.3% in the plane and −0.4% along its normal", "values": {"work_of_separation_J_per_m2": 1.72, "shortest_distance_across_A": 2.35, "contact_potential_eV": -1.92}, "standard_errors": {}, "definitions": {"work_of_separation_J_per_m2": "The energy to part the interface into two relaxed slabs, with the film still strained.", "shortest_distance_across_A": "The shortest distance between an atom of the substrate and one of the film.", "contact_potential_eV": "The film's work function less the substrate's, on the bare faces that join."}, "search": ["the learned potential PET-MAD, with D3's dispersion, relaxed 32 placings, and has a work of separation of 1.75 J/m² for this one", "NiGe ends, before relaxing and in one cell of its face, in Ge₂, Ni₂ at 0.8 Å, Ni₂ at 1.2 Å, Ge₂ at 2.0 Å", "ThP ends, before relaxing and in one cell of its face, in ThP, ThP at 2.9 Å"], "other_endings": [], "bonding": "shortest distance across 2.35 Å (P–Ge, the film's atom first); contacts within 1.17 times their covalent radii and 0.7 Å of both atoms' shortest: P–Ge 3.5 per nm² at 2.35–2.55 Å, P–Ni 1.4 per nm² at 2.40–2.51 Å, Th–Ge 5.6 per nm² at 2.82–3.42 Å, Th–Ni 8.4 per nm² at 2.94–3.58 Å", "structure": {"cell_A": [[5.315, 6.716, 0.0], [-10.63, 13.433, 0.0], [0.0, 0.0, 34.56]], "symbols": "Ge Ge Ni Ni Ni Ni Ge Ge Ge Ge Ni Ni Ni Ni Ge Ge Ge Ge Ni Ni Ni Ni Ge Ge Ge Ge Ni Ni Ni Ni Ge Ge Ge Ge Ni Ni Ni Ni Ge Ge Ge Ge Ni Ni Ni Ni Ge Ge Ge Ge Ni Ni Ni Ni Ge Ge Ge Ge Ni Ni Ni Ni Ge Ge Ge Ge Ni Ni Ni Ni Ge Ge Ge Ge Ni Ni Ni Ni Ge Ge Ge Ge Ni Ni Ni Ni Ge Ge Ge Ge Ni Ni Ni Ni Ge Ge Ge Ge Ni Ni Ni Ni Ge Ge Ge Ge Ni Ni Ni Ni Ge Ge Ge Ge Ni Ni Ni Ni Ge Ge Ge Ge Ni Ni Ni Ni Ge Ge Th P Th P Th P Th P Th P Th P Th P Th P Th P Th P Th P Th P Th P Th P Th P Th P Th P Th P Th P Th P Th P Th P Th P Th P Th P Th P Th P Th P Th P Th P Th P Th P", "substrate_atoms": 128, "positions_from_the_learned_potential_A": [[-3.6, 13.38, 6.57], [-4.37, 10.02, 6.57], [-2.68, 8.67, 7.41], [0.03, 12.03, 7.41], [-2.73, 11.38, 7.63], [-5.24, 8.02, 7.63], [-1.65, 13.37, 8.34], [-1.01, 10.01, 8.34], [-3.71, 8.23, 9.44], [-4.27, 11.59, 9.44], [-2.6, 10.19, 10.21], [-0.06, 6.83, 10.21], [-2.67, 13.01, 10.54], [-5.3, 9.65, 10.53], [-1.63, 8.24, 11.36], [-1.03, 11.6, 11.36], [-3.67, 9.94, 12.31], [-4.27, 13.28, 12.32], [-2.64, 11.87, 13.21], [-0.03, 8.55, 13.2], [-2.7, 7.98, 13.45], [-5.26, 11.36, 13.48], [-1.66, 9.91, 14.41], [-1.03, 13.34, 14.13], [-3.65, 11.49, 15.35], [-4.2, 8.35, 15.25], [-2.68, 6.75, 15.88], [-0.15, 10.12, 16.25], [-2.86, 9.65, 16.97], [-5.26, 12.9, 16.22], [-1.61, 11.79, 17.17], [-1.1, 8.01, 17.04], [-8.92, 13.38, 6.57], [-4.37, 16.74, 6.57], [-2.68, 15.38, 7.41], [-5.29, 12.03, 7.41], [-8.05, 11.38, 7.63], [-5.24, 14.74, 7.63], [-6.96, 13.37, 8.34], [-6.32, 10.01, 8.34], [-3.71, 14.95, 9.44], [-4.27, 18.31, 9.44], [-7.91, 10.19, 10.21], [-5.37, 6.83, 10.21], [-7.99, 13.01, 10.54], [-5.3, 16.37, 10.53], [-1.63, 14.96, 11.36], [-6.34, 11.6, 11.36], [-3.67, 16.67, 12.31], [-9.61, 13.3, 12.33], [-7.95, 11.91, 13.16], [-5.33, 8.56, 13.1], [-2.7, 14.73, 13.45], [-5.26, 18.07, 13.48], [-6.89, 9.95, 14.29], [-6.35, 13.33, 14.21], [-8.95, 11.58, 15.32], [-4.26, 14.99, 15.25], [-2.63, 13.53, 15.96], [-5.34, 10.19, 16.21], [-2.61, 16.26, 16.36], [-5.3, 19.62, 16.31], [-7.0, 11.59, 17.12], [-6.14, 8.0, 16.9], [1.71, 6.66, 6.57], [0.95, 3.31, 6.57], [-8.0, 15.38, 7.41], [-5.29, 18.74, 7.41], [2.58, 4.66, 7.63], [0.08, 1.3, 7.63], [3.67, 6.65, 8.34], [-6.32, 16.73, 8.34], [-9.02, 14.95, 9.44], [1.05, 4.87, 9.44], [2.72, 3.47, 10.21], [-5.37, 13.54, 10.21], [2.64, 6.29, 10.54], [0.02, 2.93, 10.53], [-6.95, 14.96, 11.36], [-6.34, 18.32, 11.36], [1.62, 3.21, 12.32], [1.01, 6.56, 12.32], [2.67, 5.17, 13.14], [-5.32, 15.26, 13.12], [-8.02, 14.71, 13.48], [0.02, 4.58, 13.5], [-6.91, 16.66, 14.23], [4.26, 6.58, 14.25], [1.69, 4.76, 15.29], [1.04, 1.48, 15.34], [-7.88, 13.56, 16.12], [-5.33, 16.96, 16.09], [-7.9, 16.21, 16.31], [0.09, 6.16, 16.18], [3.56, 4.86, 17.09], [-6.02, 14.93, 17.08], [-3.6, 6.66, 6.57], [0.95, 10.02, 6.57], [2.63, 8.67, 7.41], [0.03, 5.31, 7.41], [-2.73, 4.66, 7.63], [0.08, 8.02, 7.63], [-1.65, 6.65, 8.34], [-1.01, 3.29, 8.34], [1.61, 8.23, 9.44], [1.05, 11.59, 9.44], [-2.6, 3.47, 10.21], [-0.06, 0.11, 10.21], [-2.67, 6.29, 10.54], [0.02, 9.65, 10.53], [3.68, 8.24, 11.36], [-1.03, 4.89, 11.36], [1.61, 9.92, 12.33], [-4.28, 6.55, 12.31], [-2.65, 5.13, 13.19], [-0.03, 1.82, 13.2], [2.59, 7.96, 13.47], [0.02, 11.32, 13.52], [-1.67, 3.17, 14.36], [-1.02, 6.57, 14.17], [1.65, 11.33, 15.31], [1.06, 8.24, 15.37], [2.7, 6.84, 16.15], [-0.08, 3.5, 16.14], [2.54, 9.56, 16.8], [0.11, 12.83, 16.05], [-1.75, 5.02, 17.06], [-0.89, 1.51, 17.09], [1.98, 10.23, 27.78], [2.31, 7.29, 27.99], [2.32, 7.3, 25.02], [1.98, 10.24, 25.03], [2.01, 10.24, 22.06], [2.29, 7.3, 22.05], [2.23, 7.24, 19.08], [1.98, 10.17, 19.07], [-0.68, 6.87, 27.78], [-0.34, 3.93, 27.99], [-0.34, 3.94, 25.02], [-0.68, 6.88, 25.03], [-0.69, 6.87, 22.14], [-0.34, 3.93, 22.11], [-0.31, 3.85, 19.23], [-0.68, 6.89, 19.26], [-4.0, 9.39, 27.78], [-3.67, 6.45, 27.99], [-3.66, 6.46, 25.02], [-4.0, 9.4, 25.03], [-3.98, 9.4, 22.07], [-3.67, 6.47, 21.97], [-3.77, 6.58, 18.81], [-3.9, 9.46, 19.08], [-1.34, 12.75, 27.78], [-1.01, 9.81, 27.99], [-1.01, 9.82, 25.02], [-1.34, 12.76, 25.03], [-1.34, 12.76, 22.2], [-1.0, 9.81, 22.18], [-0.93, 9.85, 19.37], [-1.35, 12.81, 19.39], [-7.32, 11.91, 27.78], [-6.99, 8.97, 27.99], [-6.99, 8.98, 25.02], [-7.32, 11.92, 25.03], [-7.31, 11.91, 22.23], [-6.99, 8.98, 22.17], [-7.05, 9.09, 19.36], [-7.23, 12.0, 19.42], [-4.66, 15.27, 27.78], [-4.33, 12.33, 27.99], [-4.33, 12.34, 25.02], [-4.66, 15.27, 25.03], [-4.7, 15.26, 22.14], [-4.32, 12.33, 22.0], [-4.23, 12.33, 18.85], [-4.68, 15.23, 19.27], [-0.01, 0.99, 27.78], [-4.99, 18.21, 27.99], [-4.99, 18.21, 25.02], [-0.01, 1.0, 25.03], [-0.05, 0.98, 22.16], [-4.98, 18.2, 22.05], [-4.78, 18.12, 19.1], [-0.07, 0.89, 19.27], [2.64, 4.35, 27.78], [-7.65, 14.85, 27.99], [-7.65, 14.86, 25.02], [2.64, 4.36, 25.03], [2.67, 4.39, 22.15], [-7.68, 14.86, 22.15], [-7.83, 14.81, 19.33], [2.65, 4.31, 19.26]], "relaxed_positions_A": [[-3.6, 13.38, 6.57], [-4.37, 10.02, 6.57], [-2.68, 8.67, 7.41], [0.03, 12.03, 7.41], [-2.73, 11.38, 7.63], [-5.24, 8.02, 7.63], [-1.65, 13.37, 8.34], [-1.01, 10.01, 8.34], [-3.71, 8.23, 9.44], [-4.27, 11.59, 9.44], [-2.6, 10.19, 10.21], [-0.06, 6.83, 10.21], [-2.67, 13.01, 10.54], [-5.3, 9.65, 10.53], [-1.63, 8.24, 11.36], [-1.03, 11.6, 11.36], [-3.66, 9.92, 12.32], [-4.3, 13.26, 12.32], [-2.65, 11.86, 13.21], [-0.02, 8.55, 13.25], [-2.7, 7.97, 13.47], [-5.27, 11.32, 13.48], [-1.66, 9.93, 14.41], [-1.03, 13.33, 14.13], [-3.66, 11.47, 15.36], [-4.2, 8.32, 15.31], [-2.67, 6.73, 15.89], [-0.14, 10.11, 16.25], [-2.91, 9.69, 17.01], [-5.29, 12.85, 16.25], [-1.63, 11.79, 17.2], [-1.15, 8.04, 17.04], [-8.92, 13.38, 6.57], [-4.37, 16.74, 6.57], [-2.68, 15.38, 7.41], [-5.29, 12.03, 7.41], [-8.05, 11.38, 7.63], [-5.24, 14.74, 7.63], [-6.96, 13.37, 8.34], [-6.32, 10.01, 8.34], [-3.71, 14.95, 9.44], [-4.27, 18.31, 9.44], [-7.91, 10.19, 10.21], [-5.37, 6.83, 10.21], [-7.99, 13.01, 10.54], [-5.3, 16.37, 10.53], [-1.63, 14.96, 11.36], [-6.34, 11.6, 11.36], [-3.66, 16.66, 12.32], [-9.63, 13.29, 12.33], [-7.96, 11.9, 13.17], [-5.32, 8.55, 13.13], [-2.72, 14.69, 13.44], [-5.27, 18.04, 13.48], [-6.92, 9.94, 14.3], [-6.35, 13.31, 14.22], [-8.96, 11.56, 15.34], [-4.26, 14.97, 15.28], [-2.63, 13.5, 15.95], [-5.38, 10.18, 16.19], [-2.63, 16.27, 16.4], [-5.34, 19.58, 16.28], [-7.02, 11.59, 17.19], [-6.16, 7.98, 16.93], [1.71, 6.66, 6.57], [0.95, 3.31, 6.57], [-8.0, 15.38, 7.41], [-5.29, 18.74, 7.41], [2.58, 4.66, 7.63], [0.08, 1.3, 7.63], [3.67, 6.65, 8.34], [-6.32, 16.73, 8.34], [-9.02, 14.95, 9.44], [1.05, 4.87, 9.44], [2.72, 3.47, 10.21], [-5.37, 13.54, 10.21], [2.64, 6.29, 10.54], [0.02, 2.93, 10.53], [-6.95, 14.96, 11.36], [-6.34, 18.32, 11.36], [1.62, 3.19, 12.32], [1.01, 6.57, 12.33], [2.67, 5.15, 13.14], [-5.32, 15.25, 13.12], [-8.03, 14.68, 13.47], [0.02, 4.57, 13.5], [-6.92, 16.63, 14.22], [4.25, 6.55, 14.24], [1.69, 4.77, 15.31], [1.04, 1.47, 15.36], [-7.89, 13.53, 16.1], [-5.36, 16.94, 16.09], [-7.89, 16.2, 16.31], [0.09, 6.17, 16.2], [3.54, 4.82, 17.13], [-6.04, 14.89, 17.04], [-3.6, 6.66, 6.57], [0.95, 10.02, 6.57], [2.63, 8.67, 7.41], [0.03, 5.31, 7.41], [-2.73, 4.66, 7.63], [0.08, 8.02, 7.63], [-1.65, 6.65, 8.34], [-1.01, 3.29, 8.34], [1.61, 8.23, 9.44], [1.05, 11.59, 9.44], [-2.6, 3.47, 10.21], [-0.06, 0.11, 10.21], [-2.67, 6.29, 10.54], [0.02, 9.65, 10.53], [3.68, 8.24, 11.36], [-1.03, 4.89, 11.36], [1.63, 9.9, 12.34], [-4.28, 6.55, 12.32], [-2.64, 5.12, 13.2], [-0.03, 1.81, 13.22], [2.6, 7.95, 13.48], [0.03, 11.32, 13.52], [-1.65, 3.15, 14.39], [-1.01, 6.56, 14.18], [1.67, 11.33, 15.34], [1.08, 8.23, 15.42], [2.72, 6.82, 16.2], [-0.05, 3.49, 16.17], [2.58, 9.57, 16.82], [0.09, 12.79, 16.05], [-1.72, 5.03, 17.07], [-0.85, 1.49, 17.13], [1.99, 10.25, 27.83], [2.33, 7.32, 28.05], [2.33, 7.32, 25.08], [2.0, 10.26, 25.08], [2.03, 10.28, 22.15], [2.31, 7.33, 22.09], [2.24, 7.29, 19.13], [1.98, 10.19, 19.18], [-0.66, 6.9, 27.83], [-0.33, 3.96, 28.05], [-0.33, 3.97, 25.08], [-0.66, 6.9, 25.08], [-0.68, 6.9, 22.19], [-0.31, 3.97, 22.15], [-0.32, 3.92, 19.27], [-0.68, 6.94, 19.3], [-3.98, 9.41, 27.83], [-3.65, 6.48, 28.05], [-3.65, 6.48, 25.08], [-3.98, 9.42, 25.08], [-3.97, 9.42, 22.15], [-3.65, 6.49, 22.02], [-3.74, 6.55, 18.9], [-3.92, 9.48, 19.17], [-1.33, 12.77, 27.83], [-0.99, 9.84, 28.05], [-0.99, 9.84, 25.08], [-1.33, 12.78, 25.08], [-1.32, 12.78, 22.24], [-0.98, 9.84, 22.22], [-0.94, 9.89, 19.4], [-1.33, 12.84, 19.45], [-7.31, 11.93, 27.83], [-6.97, 9.0, 28.05], [-6.97, 9.0, 25.08], [-7.31, 11.94, 25.08], [-7.29, 11.94, 22.28], [-6.98, 9.01, 22.21], [-7.01, 9.09, 19.38], [-7.2, 12.03, 19.49], [-4.65, 15.29, 27.83], [-4.32, 12.35, 28.05], [-4.31, 12.36, 25.08], [-4.65, 15.3, 25.08], [-4.68, 15.28, 22.21], [-4.31, 12.36, 22.06], [-4.23, 12.39, 18.95], [-4.64, 15.3, 19.36], [0.0, 1.02, 27.83], [-4.98, 18.23, 28.05], [-4.98, 18.24, 25.08], [0.0, 1.03, 25.08], [-0.04, 1.02, 22.23], [-4.97, 18.23, 22.1], [-4.76, 18.19, 19.16], [-0.01, 0.97, 19.34], [2.66, 4.38, 27.83], [-7.64, 14.87, 28.05], [-7.64, 14.88, 25.08], [2.66, 4.38, 25.08], [2.69, 4.41, 22.23], [-7.66, 14.89, 22.21], [-7.73, 14.88, 19.39], [2.69, 4.39, 19.34]], "largest_force_eV_per_A": 0.069}, "run_times": ["structure search with the learned potential PET-MAD and D3 (192 atoms): 313 s on 16 vCPUs (AMD EPYC).", "r²SCAN+rVV10 relaxation of a slab in our DFT code, 3 runs (64 to 192 atoms): 52 to 680 s each on 16 vCPUs (AMD EPYC, Intel Xeon).", "r²SCAN+rVV10 single point of a slab in our DFT code, 3 runs (64 to 192 atoms): 72 to 610 s each on 16 vCPUs (AMD EPYC)."]}